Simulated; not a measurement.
{"stack_from_the_bottom_up": "Mo-terminated Mo3Al(001) | about 3 O atoms per nm² | AlMo2-terminated Mo3Al(001)", "subject": "The electrical resistance and the adhesion of a join that holds foreign atoms, such as an etch, a precursor or the air leaves, as at the floor of a via in a chip's wiring.", "series": ["Conductors on both sides of about 3 O atoms per nm² (what changes is the conductor)", "O between two crystals of Mo-terminated Mo3Al(001) (what changes is its amount)"], "method": {"structure": "Plane-wave PAW r²SCAN in our DFT code, at 0 K, with a smooth cutoff centred on 540 eV and no spin–orbit coupling. The slab has 98 atoms and 73 Å², with vacuum beyond it and a dipole correction. Its crystals share one plane lattice, at which each bulk was relaxed along the normal. Each lead's outer planes keep that bulk's spacing, and the upper ones move as one block. The rest was relaxed with 12 k-points in the plane and 0.2 eV of Gaussian smearing, without spin.", "search": "The learned potentials PET-MAD-XS and PET-MAD proposed forms, in 810 relaxations and short anneals. Those varied each crystal's translation and twin, the foreign atoms' places, those of a compound's unlike atoms, and the number of each lead's atoms at its face (by whole formula units), which come from or go to its bulk. 3 of 4 independent searches ended within 0.01 J/m² of PET-MAD's lowest. r²SCAN relaxed 12 forms, and the lowest that kept both leads' crystals whole is given, whose start PET-MAD had put 0.02 J/m² over its own. The faces, their orientation and the repeat were chosen, and the foreign atoms were kept at the join and from forming a gas's molecules, so their loss wasn't tried.", "resistance": "Landauer transmission at zero bias between two semi-infinite perfect crystals, from plane-wave PAW DFT in our DFT code, in r²SCAN, PBEsol and LAK (the meta-GGA of Lebeda, Aschebrock and Kümmel), all on one structure. The junction's potential comes from a slab of 242 atoms, with about 15 Å or more of each crystal, k-points that span 38 Å or more, a Gaussian smearing of 0.1 eV and no search for lower electronic states. Each crystal's potential comes from a bulk run of its own. The plane waves fade out smoothly around 540 eV in r²SCAN, 510 eV in PBEsol and 570 eV in LAK. The conductance per area, G, is averaged over the electrons' energies at 300 K, with the atoms at rest, and is summed over 72 inequivalent k-points in r²SCAN, on a fixed mesh of 14×10. With G₁ and G₂ the perfect crystals' ballistic conductances, the specific resistance is 1/G − (1/G₁ + 1/G₂)/2, a formula that takes the arriving electrons' directions to be randomised. 1 fΩ m² is 10⁻¹⁵ Ω m².", "adhesion": "The work of separation is the least that was found for a cut at the join, with the foreign atoms free to take any place on either face, so a fast crack may need more. The leads' atoms only relax after each such move, though that can rebuild a face. None comes from or goes to the bulk on parting, so the faces keep any vacancies of the join. The potentials relaxed 745 partings, and r²SCAN their best 6. Those came from two independent searches, whose works differed by 0.02 J/m² (0.4%). They tried other places for the foreign atoms only in cuts that ran among them or within about a plane of the nearest, though then from any depth, and only relaxed the other cuts. Each half keeps the stack's plane lattice, and was shaken and relaxed by r²SCAN, with no other search for reconstructions. The energies are single points with 24 k-points and 0.15 eV of smearing, extrapolated to none, each with a search for lower electronic states, which tries other magnetic orders in r²SCAN only. PBEsol and RPBE use r²SCAN's structures, scaled evenly to their own mean volume of the two leads."}, "checks_and_errors": {"resistance": "This method missed its lab check. On sharp joins of 27 pairs of elemental metals, the main method differed from the resistances measured in cold, mostly sputtered multilayers by a factor of 1.8 on average, with 16 too high, and several off by over threefold. A magnet counted by a quarter of the sum of its two spins' resistances. Without the 4 pairs that mix most in those samples the mean factor was 1.6. Where two pairs' measurements differ by over 75%, it ordered them rightly 83% of the time. Through a layer of h-BN it was many orders of magnitude under the one measurement, whose transferred sheet may not have been in clean contact. We found no usable measurement for a conducting liner, a residue or a compound's join. As a second code, SIESTA with TBtrans repeated 88 of our smaller junctions in PBEsol, on the same structures and by the same formula. Of those, 53 had a liner or residue, and 81 were drawn at random. It gave no result on 2 more. It hadn't finished 2 more. Our DFT code's whole resistance differed from SIESTA's by a median 1.9%, and by at most 17%.", "adhesion": "Works of adhesion missed our lab check, on 12 similar pairs, nearly all with Cu. Clean cells at 0 K differed from the measurements, most of which were made hot, by 99% of their size on average (10 too high).", "our_tests_of_these_stacks": "In 12 stacks, longer leads with refined k-points moved the resistance by under 4%, but by 9% through graphene. In eight, denser k-points moved the work by under 1%. The structure is far less sure. Nearly tied forms have differed twofold in resistance. In ten such joins a repeat of 1.6 to 2 times the area, with nearly the same amount, changed the resistance by a median 11% and by up to 33%. It changed the work by a median 11% and by up to 43%, except that the weakest join's doubled. Those changes include any misses of the searches. In 12 drawn at random, a search of twice the effort from another seed ended over 0.01 J/m² lower twice and higher twice, by up to 0.09 J/m² (about 4% of a typical work). ", "limits": "A join with foreign atoms is in the lowest form that was found with the conductors' faces free to rearrange, and not as a process would leave it. Leads of one conductor are aligned or twinned, so their clean join has no ordinary grain boundary and little or no resistance, whereas two conductors' has its own. The repeat is too small for wide islands. Semilocal functionals can make an oxide or a halide conduct too well."}, "layers_in_r²SCAN": {"lower Mo3Al": {"crystal": "A15", "surface_cells": 3, "principal_strains_in_the_plane_percent": [0.0, 0.0], "strain_along_the_normal_percent": 0.0}, "O": {"atoms": {"O": 2}, "atoms_per_nm2": 2.7, "range_of_their_heights_A": 0.7}, "upper Mo3Al": {"crystal": "A15", "surface_cells": 3, "principal_strains_in_the_plane_percent": [0.0, 0.0], "strain_along_the_normal_percent": 0.0, "least_angle_between_its_closest_rows_and_those_of_the_crystal_below_deg": 0}, "the_conductor's_atoms_at_the_join_beyond_two_perfect_faces": 0}, "resistance": {"by_method": {"r²SCAN": {"specific_resistance_fOhm_m2": 1.3, "conductance_per_fOhm_m2": 0.3251, "perfect_crystal's_ballistic_conductance_per_fOhm_m2": 0.564, "percent_of_channels_reflected": 42.3, "change_in_the_resistance_on_every_other_k_point_percent": -3.3}, "PBEsol": {"specific_resistance_fOhm_m2": 1.32, "conductance_per_fOhm_m2": 0.3206, "perfect_crystal's_ballistic_conductance_per_fOhm_m2": 0.556, "percent_of_channels_reflected": 42.3, "change_in_the_resistance_on_every_other_k_point_percent": -3.5}, "LAK": {"specific_resistance_fOhm_m2": 1.29, "conductance_per_fOhm_m2": 0.3318, "perfect_crystal's_ballistic_conductance_per_fOhm_m2": 0.581, "percent_of_channels_reflected": 42.9, "change_in_the_resistance_on_every_other_k_point_percent": -3.8}}, "range_across_methods_as_percent_of_their_mean": 2.1, "what_it_adds_to_a_via_of_10_by_10_nm_in_r²SCAN_ohm": 13.0}, "adhesion": {"the weakest cut": {"work_of_separation_J_m2": {"r²SCAN": 4.26, "PBEsol": 4.46, "RPBE": 3.53}, "O_atoms_on_each_half": {"lower": 2, "upper": 0}, "outer_layers_of_each_relaxed_half_ending_at_its_face": {"lower": "6 Mo + 3 Al / 3 Mo / 6 Mo + 3 Al / 2 Mo + 2 O", "upper": "6 Mo + 3 Al / 3 Mo / 6 Mo + 3 Al / 1 Mo"}, "work_functions_of_the_parted_faces_in_r²SCAN_eV": {"lower half": 4.23, "upper half": 4.34}}}, "other_low_forms": [{"r²SCAN_energy_over_the_given_form_J_m2": 0.001, "r²SCAN_specific_resistance_fOhm_m2": 1.39}, {"r²SCAN_energy_over_the_given_form_J_m2": 0.008, "r²SCAN_specific_resistance_fOhm_m2": 1.28}], "with_copper_for_comparison": {"Cu(111) | about 3 O atoms per nm² | Cu(111)": {"specific_resistance_fOhm_m2": {"r²SCAN": 0.345, "PBEsol": 0.337, "LAK": 0.352}, "work_of_separation_J_m2": {"r²SCAN": 2.54, "PBEsol": 2.65, "RPBE": 1.66}}}, "bonds_and_charges_in_r²SCAN": {"O": {"its_atoms": {"O": {"atoms": 2, "mean_bader_charge_e": -1.43, "mean_hirshfeld_moment_muB": 0.0}}, "their_neighbours": {"O-O": {"shortest_A": 2.4}, "O-Al": {"shortest_A": 1.76, "within_2.24_A": {"for_each_atom": 1.0, "mean_A": 1.77}}, "O-Mo": {"shortest_A": 1.99, "within_2.53_A": {"for_each_atom": 4.0, "mean_A": 2.15}}}, "the_leads'_atoms_within_its_range_of_heights": {"Mo": {"atoms": 2, "mean_bader_charge_e": -0.36, "mean_hirshfeld_moment_muB": 0.0}}, "the_leads'_atoms_that_it_touches_beyond_that_range": {"Mo": {"atoms": 6, "mean_bader_charge_e": -0.19, "mean_hirshfeld_moment_muB": 0.0}, "Al": {"atoms": 2, "mean_bader_charge_e": 1.61, "mean_hirshfeld_moment_muB": 0.0}}}, "the leads' deeper relaxed planes": {"lower Mo3Al": {"Mo": {"atoms": 16, "mean_bader_charge_e": -0.39, "mean_hirshfeld_moment_muB": 0.0}, "Al": {"atoms": 5, "mean_bader_charge_e": 1.21, "mean_hirshfeld_moment_muB": 0.0}}, "upper Mo3Al": {"Mo": {"atoms": 17, "mean_bader_charge_e": -0.37, "mean_hirshfeld_moment_muB": 0.0}, "Al": {"atoms": 6, "mean_bader_charge_e": 1.23, "mean_hirshfeld_moment_muB": 0.0}}}, "net_bader_charge_e_per_nm2": {"O": -3.9}}, "notes": ["From the bottom up, the repeat's layers of atoms around the O are 6 Mo + 3 Al / 3 Mo / 6 Mo + 3 Al / 3 Mo + 1 O / 1 O / 6 Mo + 3 Al / 3 Mo / 6 Mo + 3 Al, with 1.2, 1.2, 1.2, 0.7, 0.7, 1.2 and 1.3 Å between their mean heights. The plane there that the fewest bonds between the leads' atoms cross has 78% as many as in the lower crystal, counting a bond as fading from 2.85 to 3.18 Å.", "r²SCAN found moments of up to 0.4 μB in the stack and 0.8 μB in the upper half, counting the slab's far faces. The other methods' single points lost them, so those moments may be an artefact of r²SCAN."], "structure": {"about": "The relaxed slab. Its first 21 atoms and its next 15 are perfect crystal, which the lower and the upper lead continue.", "cell_A": [[6.9949, 0.0, 0.0], [-3.4975, 10.4924, 0.0], [0.0, 0.0, 32.0]], "atoms_A": [["Mo", -0.874, 7.869, 8.973], ["Mo", 6.121, 0.874, 8.973], ["Mo", 2.623, 4.372, 8.973], ["Mo", -2.623, 9.618, 8.973], ["Mo", 4.372, 2.623, 8.973], ["Mo", 0.874, 6.121, 8.973], ["Al", 3.497, 0.0, 8.973], ["Al", 0.0, 3.497, 8.973], ["Al", 3.497, 6.995, 8.973], ["Mo", 1.749, 1.749, 7.737], ["Mo", -1.749, 5.246, 7.737], ["Mo", 1.749, 8.744, 7.737], ["Mo", -0.874, 9.618, 6.5], ["Mo", -0.874, 2.623, 6.5], ["Mo", 2.623, 6.121, 6.5], ["Mo", 4.372, 0.874, 6.5], ["Mo", 0.874, 4.372, 6.5], ["Mo", -2.623, 7.869, 6.5], ["Al", 0.0, 0.0, 6.5], ["Al", 3.497, 3.497, 6.5], ["Al", 0.0, 6.995, 6.5], ["Mo", 1.781, 1.967, 22.694], ["Mo", -1.716, 5.464, 22.694], ["Mo", 1.781, 8.962, 22.694], ["Al", 3.53, 0.218, 23.931], ["Al", 0.032, 3.716, 23.931], ["Al", 3.53, 7.213, 23.931], ["Mo", -2.591, 9.836, 23.931], ["Mo", 4.404, 2.841, 23.931], ["Mo", 0.907, 6.339, 23.931], ["Mo", -0.842, 8.087, 23.931], ["Mo", 6.153, 1.093, 23.931], ["Mo", 2.655, 4.59, 23.931], ["Mo", 1.781, 1.967, 25.167], ["Mo", -1.716, 5.464, 25.167], ["Mo", 1.781, 8.962, 25.167], ["Mo", 1.723, 1.869, 15.198], ["Mo", -1.73, 5.351, 15.196], ["Mo", 1.793, 8.62, 15.082], ["Mo", -0.868, 7.861, 13.927], ["Mo", 6.202, 0.874, 13.925], ["Mo", 2.629, 4.392, 13.951], ["Mo", -2.609, 9.61, 13.871], ["Mo", 4.359, 2.626, 13.995], ["Mo", 0.879, 6.125, 13.933], ["Al", -0.018, 10.343, 13.679], ["Al", -0.034, 3.548, 13.977], ["Al", 3.526, 6.978, 13.924], ["Mo", 1.685, 1.802, 12.698], ["Mo", -1.749, 5.242, 12.701], ["Mo", 1.779, 8.701, 12.655], ["Mo", -0.896, 9.61, 11.376], ["Mo", -0.875, 2.638, 11.483], ["Mo", 2.625, 6.108, 11.448], ["Mo", 4.378, 0.884, 11.441], ["Mo", 0.877, 4.374, 11.458], ["Mo", -2.622, 7.858, 11.443], ["Al", -0.007, 0.009, 11.422], ["Al", 3.5, 3.492, 11.461], ["Al", -0.002, 6.987, 11.438], ["Mo", 1.747, 1.752, 10.184], ["Mo", -1.752, 5.244, 10.19], ["Mo", 1.75, 8.742, 10.167], ["Al", 0.206, 0.181, 16.581], ["Al", 3.493, 3.746, 16.513], ["Al", 0.02, 7.13, 16.458], ["Mo", 4.394, 1.283, 16.839], ["Mo", 0.903, 4.532, 16.469], ["Mo", -2.57, 7.996, 16.439], ["Mo", -0.849, 9.729, 16.448], ["Mo", -0.85, 2.869, 16.571], ["Mo", 2.634, 6.276, 16.444], ["Mo", 1.765, 1.991, 17.783], ["Mo", -1.714, 5.43, 17.734], ["Mo", 1.757, 8.955, 17.71], ["Al", 3.492, 0.179, 19.037], ["Al", 0.021, 3.72, 19.013], ["Al", 3.518, 7.203, 18.935], ["Mo", -2.601, 9.811, 18.996], ["Mo", 4.391, 2.852, 19.053], ["Mo", 0.908, 6.334, 18.956], ["Mo", -0.843, 8.063, 18.953], ["Mo", 6.158, 1.086, 19.06], ["Mo", 2.643, 4.589, 19.004], ["Mo", 1.78, 1.977, 20.219], ["Mo", -1.724, 5.479, 20.195], ["Mo", 1.783, 8.942, 20.175], ["Al", 0.033, 0.209, 21.502], ["Al", 3.53, 3.724, 21.504], ["Al", 0.031, 7.214, 21.471], ["Mo", 4.405, 1.091, 21.487], ["Mo", 0.907, 4.597, 21.478], ["Mo", -2.595, 8.082, 21.459], ["Mo", -0.846, 9.827, 21.478], ["Mo", -0.836, 2.845, 21.503], ["Mo", 2.654, 6.346, 21.463], ["O", 2.091, 10.467, 15.846], ["O", 3.452, 0.825, 15.147]]}, "run_times": ["r²SCAN relaxation of a bulk crystal, in our DFT code (8 atoms): 10 s on 16 vCPUs (AMD EPYC).", "r²SCAN relaxation of the bulk crystals on their common plane lattice, in our DFT code (8 atoms): 10 s on 16 vCPUs (AMD EPYC).", "search for the stack's forms with the learned potentials PET-MAD-XS and PET-MAD, 4 runs (98 atoms): 1,091 to 1,715 s each on 16 vCPUs (AMD EPYC, Intel Xeon).", "r²SCAN relaxation of the stack, in our DFT code, 12 runs (98 atoms): 243 to 1,301 s each on 16 vCPUs (AMD EPYC, AMD EPYC 9755, Intel Xeon).", "r²SCAN single point, in our DFT code, 4 runs (49 to 98 atoms): 2,922 to 8,320 s each on 16 vCPUs (AMD EPYC, Intel Xeon).", "r²SCAN single point, in our DFT code, in which at least one calculation stopped for want of memory (98 atoms): 8,690 s on 16 vCPUs (AMD EPYC).", "r²SCAN single point, in our DFT code (98 atoms): 205 s on one H100.", "search for the weakest cut with the learned potentials PET-MAD-XS and PET-MAD, 2 runs (98 atoms): 196 to 200 s each on 16 vCPUs (Intel Xeon).", "r²SCAN relaxation of one of the parted halves, in our DFT code, 12 runs (46 to 52 atoms): 82 to 233 s each on 16 vCPUs (AMD EPYC, Intel Xeon, Intel Xeon 6975P-C).", "PBEsol relaxation of a bulk crystal, in our DFT code (8 atoms): 22 s on 16 vCPUs (Intel Xeon).", "PBEsol single point, in our DFT code, 2 runs (49 atoms): 298 to 665 s each on 16 vCPUs (AMD EPYC, Intel Xeon).", "RPBE relaxation of a bulk crystal, in our DFT code (8 atoms): 33 s on 16 vCPUs (Intel Xeon).", "RPBE single point, in our DFT code, 2 runs (49 atoms): 351 to 837 s each on 16 vCPUs (AMD EPYC, Intel Xeon).", "PBEsol single point, in our DFT code (98 atoms): 20 s on one H100.", "RPBE single point, in our DFT code (98 atoms): 23 s on one H100.", "r²SCAN transmission in our DFT code, 3 runs (242 atoms): 145 to 149 s each on one H100.", "PBEsol transmission in our DFT code (242 atoms): 150 s on one H100.", "LAK transmission in our DFT code (242 atoms): 162 s on one H100."]}